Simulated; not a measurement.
{"formula": "K2AgSnCl8", "space_group": "P-1", "property": "electric field gradients and quadrupole couplings", "method": {"name": "r²SCAN+rVV10", "program": "dft", "known_error": "In our tests on 74 crystals, none a known magnet or with a U, 83 quadrupole couplings lay typically 10% from the measured ones, but small ones can be far off, and in four salts with nearly degenerate d orbitals Fe's Mössbauer splittings were mostly 1.6 to 3 times too large."}, "notes": ["The gradients are for atoms at rest. Vzz is the tensor's principal value of largest size. A coupling is the size of eQVzz/h, for the isotope's tabulated quadrupole moment Q (Stone, IAEA, INDC(NDS)-0833, 2021). A site's number counts its element's sites in the structure's order.", "Spin–orbit coupling is left out, which can move the gradients at and beside Sn. In our tests it moved some heavy elements' by next to nothing, and Bi's in Bi₂Se₃ by over half.", "The gradients are those of the magnetic state, whose order, uneven filling of the orbitals or slight distortion can give a site a gradient or an asymmetry that the structure's symmetry forbids. Where it makes a site's atoms differ, the largest is given. An NQR line leaves out the hyperfine field of that order, which would split it.", "The remaining notes are on the crystal's structure and ground state.", "Without a U, the gap in r²SCAN+rVV10 of a compound with moments on an open d shell can be several times too narrow.", "r²SCAN+rVV10 can choose the wrong magnetic order, or give one to a crystal that really has none."], "caution": "Some of these results are doubtful; see the notes after them.", "structure": {"cell": {"a": 6.52, "b": 7.212, "c": 7.966, "alpha": 77.68, "beta": 76.35, "gamma": 71.51}, "sites": [["K", "2i", 0.4041, 0.3642, 0.2873], ["Ag", "1a", 0, 0, 0], ["Sn", "1b", 0, 0, 0.5], ["Cl", "2i", 0.2514, 0.0163, 0.2091], ["Cl", "2i", 0.1733, 0.6479, 0.5642], ["Cl", "2i", 0.2527, 0.0769, 0.6387], ["Cl", "2i", 0.1851, 0.6579, 1.0073]], "relaxed_in": "r²SCAN+rVV10", "starting_structure": "a calculated one from the Alexandria database"}, "values": {"sites": {"K": {"Vzz_1e21_V_per_m2": 0.96, "asymmetry": 0.48, "isotope": "39K", "quadrupole_coupling_size_MHz": 1.39, "highest_NQR_line_MHz": 0.723}, "Ag": {"Vzz_1e21_V_per_m2": 3.9, "asymmetry": 0.59}, "Sn": {"Vzz_1e21_V_per_m2": 6.66, "asymmetry": 0.3}, "Cl1": {"Vzz_1e21_V_per_m2": -13.8, "asymmetry": 0.95, "Vzz_axis": "at 89° to its shortest bond (to Sn)", "isotope": "35Cl", "quadrupole_coupling_size_MHz": 27.3, "highest_NQR_line_MHz": 15.5}, "Cl2": {"Vzz_1e21_V_per_m2": 18.7, "asymmetry": 0.13, "Vzz_axis": "towards a neighbouring Sn", "isotope": "35Cl", "quadrupole_coupling_size_MHz": 37.0, "highest_NQR_line_MHz": 18.6}, "Cl3": {"Vzz_1e21_V_per_m2": 17.2, "asymmetry": 0.27, "Vzz_axis": "towards a neighbouring Sn", "isotope": "35Cl", "quadrupole_coupling_size_MHz": 34.0, "highest_NQR_line_MHz": 17.2}, "Cl4": {"Vzz_1e21_V_per_m2": 18.9, "asymmetry": 0.12, "Vzz_axis": "towards a neighbouring Ag", "isotope": "35Cl", "quadrupole_coupling_size_MHz": 37.3, "highest_NQR_line_MHz": 18.7}}}, "ground_state": {"method": "r²SCAN+rVV10", "program": "dft", "energy_above_hull_meV_per_atom": 68, "magnetic_order": "antiferromagnetic"}, "notes_on_the_results": {"notes": ["By Löwdin's projections, Cl2's p orbital along the axis of Vzz holds 1.61 electrons, and the two across it 1.94 each on average; Cl3's p orbital along the axis of Vzz holds 1.62 electrons, and the two across it 1.93 each on average; Cl4's p orbital along the axis of Vzz holds 1.66 electrons, and the two across it 1.97 each on average. These counts move charge from anions to cations, so they compare only between sites with like neighbours, and to about 0.03 electron. In our tests such counts followed large changes of a gradient, but not always those of about 10%.", "Where the asymmetry is near 1, Vzz's sign and axis say little.", "The remaining notes are on the crystal's structure and ground state.", "The crystal's relaxation moved far from the starting structure."]}, "run_times": {"this_property": ["r²SCAN+rVV10 single point with electric field gradients (24 atoms, 60 k-points, spin-polarised): 42 s on 16 vCPUs (AMD EPYC).", "r²SCAN+rVV10 single point (24 atoms, 60 k-points, spin-polarised): 2.6 min on 16 vCPUs (Intel Xeon).", "Together these used 53 vCPU-minutes."]}}